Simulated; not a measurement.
{"formula": "Sc5ZrC4", "space_group": "C2/m", "property": "Bader charges", "method": {"name": "r²SCAN, with Bader's analysis of the density", "program": "our DFT code", "known_error": "In our tests on over 100 crystals, our DFT code's and VASP's mean charges of an element differed by 0.01 e in the median, and by about 0.3 e at most, in perchlorates, where our DFT code's match a calculation with all the electrons."}, "notes": ["Sites are numbered by element in the order of the structure's list, and are given only where an element's atoms differ by 0.05 e or more.", "A Bader charge is not an oxidation state: in a salt it's usually smaller, and in an alloy it also counts how the atoms share the space.", "Our own script averages the atoms' charges, and gives any maximum of the density on a bond between two like atoms of a non-metal or metalloid to those atoms.", "Electrons between the atoms, as in an electride, count as an atom's unless the density has a maximum there.", "The remaining notes are on the crystal's structure and ground state.", "r²SCAN can give a metal moments that are too large, or that the real one lacks, and can choose the wrong order."], "caution": "The crystal's structure or ground state is in some doubt; see the notes after the results.", "structure": {"cell": {"a": 14.475, "b": 3.331, "c": 6.69, "beta": 102.89}, "sites": [["Sc", "2a", 0, 0, 0], ["Sc", "4i", 0.3326, 0, 0.6434], ["Sc", "4i", 0.341, 0, 0.1918], ["Zr", "2c", 0, 0, 0.5], ["C", "4i", 0.1679, 0, 0.5884], ["C", "4i", 0.4995, 0, 0.7548]], "relaxed_in": "r²SCAN", "starting_structure": "a calculated one from the Alexandria database"}, "values": {"mean_charges_e": {"Sc": 1.38, "Zr": 1.99, "C": -2.22}, "charges_of_unlike_sites_e": {"Sc1": 1.54, "Sc2": 1.6, "Sc3": 1.08, "C1": -2.26, "C2": -2.19}, "mean_basin_volumes_Å3": {"Sc": 14.6, "Zr": 11.8, "C": 18.1}}, "ground_state": {"method": "r²SCAN", "program": "our DFT code", "energy_above_hull_meV_per_atom": 20, "magnetic_order": "ferromagnetic", "kind_of_order_is_decided_in_this_method": false}, "notes_on_the_results": {"notes": ["The remaining notes are on the crystal's structure and ground state.", "The magnetic order is undecided, since no order with opposed spins was tried."]}, "run_times": {"this_property": ["Our DFT code, r²SCAN single point with Bader charges (10 atoms, 640 k-points, spin-polarised): 49 s on 16 vCPUs (AMD EPYC)."]}}